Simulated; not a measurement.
{"formula": "BiNbO4", "space_group": "P-1", "property": "Bader charges", "method": {"name": "r²SCAN, with Bader's analysis of the density", "program": "our DFT code", "known_error": "In our tests on over 100 crystals, our DFT code's and VASP's mean charges of an element differed by 0.01 e in the median, and by about 0.3 e at most, in perchlorates, where our DFT code's match a calculation with all the electrons."}, "notes": ["Sites are numbered by element in the order of the structure's list, and are given only where an element's atoms differ by 0.05 e or more.", "A Bader charge is not an oxidation state: in a salt it's usually smaller, and in an alloy it also counts how the atoms share the space.", "Our own script averages the atoms' charges, and gives any maximum of the density on a bond between two like atoms of a non-metal or metalloid to those atoms.", "The values leave out spin–orbit coupling.", "The remaining notes are on the crystal's structure and ground state.", "A real form can lie above another if it is made at high pressure or temperature. DFT can also misrank two forms, as r²SCAN puts rutile above anatase, and hcp Co above bcc.", "With spin–orbit coupling a gap in r²SCAN is usually too narrow, so it needn't be nearer the real one than the gap without."], "caution": "The crystal's structure or ground state is in some doubt; see the notes after the results.", "values": {"mean_charges_e": {"Bi": 2.03, "Nb": 2.86, "O": -1.22}, "charges_of_unlike_sites_e": {"O1": -1.25, "O2": -1.2, "O3": -1.25, "O4": -1.19, "O5": -1.2, "O6": -1.23, "O7": -1.21, "O8": -1.26}, "mean_basin_volumes_Å3": {"Bi": 18.2, "Nb": 9.2, "O": 13.8}}, "structure": {"cell": {"a": 5.543, "b": 7.651, "c": 7.973, "alpha": 77.78, "beta": 89.75, "gamma": 92.86}, "sites": [["Bi", "2i", 0.2167, 0.1667, 0.1263], ["Bi", "2i", 0.2652, 0.122, 0.6281], ["Nb", "2i", 0.255, 0.6747, 0.1779], ["Nb", "2i", 0.2768, 0.6554, 0.6783], ["O", "2i", 0.0387, 0.8443, 0.6472], ["O", "2i", 0.0625, 0.4534, 0.7177], ["O", "2i", 0.0585, 0.894, 0.1765], ["O", "2i", 0.2009, 0.6705, 0.9515], ["O", "2i", 0.3434, 0.6807, 0.4473], ["O", "2i", 0.421, 0.4481, 0.2285], ["O", "2i", 0.46, 0.17, 0.8612], ["O", "2i", 0.4941, 0.1039, 0.322]], "relaxed_in": "r²SCAN", "starting_structure": "a measured one from the Crystallography Open Database"}, "ground_state": {"method": "r²SCAN", "program": "our DFT code", "energy_above_hull_meV_per_atom": 8, "magnetic_order": "none"}, "notes_on_the_results": {"notes": ["The remaining notes are on the crystal's structure and ground state.", "The crystal lies 8 meV per atom above another structure of this formula, a measured one (COD 1532718) in space group Pnna.", "Without spin–orbit coupling, a wide gap in r²SCAN of an oxide of Bi is typically within about 10% of the measured edge of absorption."]}, "run_times": {"this_property": ["Our DFT code, r²SCAN single point with Bader charges (24 atoms, 120 k-points): 16 s on 16 vCPUs (AMD EPYC)."]}}